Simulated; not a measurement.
{"series": "A metal's adatom takes a ligand from the terrace and desorbs (the element that it takes: Cl; the atoms of that element that it already has: 1; its other ligands, which are O atoms: 2; the atoms of that element on the cell's terrace: 6)", "what_changes": "the metal and its face", "about": "These values are gathered from the members' own records, and the series may have further members that aren't given here. A pair of members is compared in the methods that have both. The methods disagree on it if two put it in opposite orders, each by more than any stated margin, and it's otherwise too close to tell if one is within that margin. Signs are counted likewise. A percentage is null where the mean size is within the margin. Agreement between methods doesn't show that they're right.", "quantities": [{"quantity": "the barrier to the ligand's uptake, from the lowest earlier minimum, in eV", "methods_and_checks": ["Plane-wave PAW DFT on slabs in the DFT code, with no zero-point terms. A learned potential proposed the structures, r²SCAN+rVV10 converged them, and any other method is a single point on those. This sort of step hasn't been checked against measurements. In a related check of 14 measured bonds of H, O, Cl and I atoms to metals, r²SCAN+rVV10 overbound by a mean 12% (28% in the four with a halogen), where RPBE erred by 5%. RPBE has no dispersion term, so can put a state that dispersion binds, as it does a large adsorbed molecule, far too high. The methods' agreement is therefore also counted without it. Each member's path starts from just one arrangement. So a difference of several tenths of an eV, or as much as a barrier itself, may only reflect the side from which the ligand comes, or a missed path."], "members": [{"member": "Mo on Mo(110)", "note": "Its own record lists a doubt. It counts from a form of the surface 0.17 eV below the prepared one. One of its adsorbed product's ligands still sits in a hollow of the terrace.", "r²SCAN+rVV10": 0.13, "rev-vdW-DF2": 0.11, "RPBE": 0.14}, {"member": "Ru on Ru(0001)", "note": "The barrier's saddle is that of the approach across the terrace, with the new bond's atoms still 3.8 Å apart.", "r²SCAN+rVV10": 0.07, "rev-vdW-DF2": 0.1, "RPBE": 0.04}, {"member": "Ru on Ru(10-10)", "note": "Its own record lists a doubt. Its saddle is very loose, or another motion's. The barrier counts from before a move of 1.6 Å to the path's start, whose own saddle wasn't located. Its path ends 0.70 eV above the lowest adsorbed product found.", "r²SCAN+rVV10": 0.78, "rev-vdW-DF2": 0.77, "RPBE": 0.96}, {"member": "W on W(110)", "note": "It counts from a form of the surface 0.11 eV below the prepared one. Its path ends 0.25 eV above the lowest adsorbed product found.", "r²SCAN+rVV10": 0.3, "rev-vdW-DF2": 0.27, "RPBE": 0.17}], "agreement": {"margin": 0.03, "all methods but RPBE": {"on_each_member's_sign": {"agree": 4, "disagree": 0}, "on_each_pair's_order": {"agree": 5, "disagree": 0, "too_close_to_tell": 1}}, "all methods": {"on_each_member's_sign": {"agree": 4, "disagree": 0}, "on_each_pair's_order": {"agree": 4, "disagree": 0, "too_close_to_tell": 2}}, "rev-vdW-DF2 against r²SCAN+rVV10": {"on_each_member's_sign": {"agree": 4, "disagree": 0}, "on_each_pair's_order": {"agree": 5, "disagree": 0, "too_close_to_tell": 1}, "mean_difference": -0.0075, "mean_absolute_difference_as_percent_of_the_mean_size": 7.0, "mean_absolute_difference_in_changes_between_members_as_percent_of_their_mean_size": 8.3}, "RPBE against r²SCAN+rVV10": {"on_each_member's_sign": {"agree": 4, "disagree": 0}, "on_each_pair's_order": {"agree": 5, "disagree": 0, "too_close_to_tell": 1}, "mean_difference": 0.0075, "mean_absolute_difference_as_percent_of_the_mean_size": 27.3, "mean_absolute_difference_in_changes_between_members_as_percent_of_their_mean_size": 42.2}}}, {"quantity": "the reaction energy of the ligand's uptake, to the lowest adsorbed product found, in eV", "methods_and_checks": ["Plane-wave PAW DFT on slabs in the DFT code, with no zero-point terms. A learned potential proposed the structures, r²SCAN+rVV10 converged them, and any other method is a single point on those. This sort of step hasn't been checked against measurements. In a related check of 14 measured bonds of H, O, Cl and I atoms to metals, r²SCAN+rVV10 overbound by a mean 12% (28% in the four with a halogen), where RPBE erred by 5%. RPBE has no dispersion term, so can put a state that dispersion binds, as it does a large adsorbed molecule, far too high. The methods' agreement is therefore also counted without it."], "members": [{"member": "Mo on Mo(110)", "note": "Its own record lists a doubt. It counts from a form of the surface 0.17 eV below the prepared one. One of its adsorbed product's ligands still sits in a hollow of the terrace. r²SCAN+rVV10 chose that product, and in RPBE the path's end is lower.", "r²SCAN+rVV10": -0.12, "rev-vdW-DF2": -0.11, "RPBE": 0.04}, {"member": "Ru on Ru(0001)", "r²SCAN+rVV10": -0.1, "rev-vdW-DF2": -0.12, "RPBE": -0.06}, {"member": "Ru on Ru(10-10)", "note": "Its own record lists a doubt.", "r²SCAN+rVV10": 0.07, "rev-vdW-DF2": 0.06, "RPBE": 0.29}, {"member": "W on W(110)", "note": "It counts from a form of the surface 0.11 eV below the prepared one.", "r²SCAN+rVV10": -0.07, "rev-vdW-DF2": -0.12, "RPBE": -0.16}], "agreement": {"margin": 0.03, "all methods but RPBE": {"on_each_member's_sign": {"agree": 4, "disagree": 0}, "on_each_pair's_order": {"agree": 3, "disagree": 0, "too_close_to_tell": 3}}, "all methods": {"on_each_member's_sign": {"agree": 3, "disagree": 1}, "on_each_pair's_order": {"agree": 3, "disagree": 1, "too_close_to_tell": 2}}, "rev-vdW-DF2 against r²SCAN+rVV10": {"on_each_member's_sign": {"agree": 4, "disagree": 0}, "on_each_pair's_order": {"agree": 3, "disagree": 0, "too_close_to_tell": 3}, "mean_difference": -0.0175, "mean_absolute_difference_as_percent_of_the_mean_size": 25.0, "mean_absolute_difference_in_changes_between_members_as_percent_of_their_mean_size": 31.7}, "RPBE against r²SCAN+rVV10": {"on_each_member's_sign": {"agree": 3, "disagree": 1}, "on_each_pair's_order": {"agree": 3, "disagree": 1, "too_close_to_tell": 2}, "mean_difference": 0.0825, "mean_absolute_difference_as_percent_of_the_mean_size": 141.7, "mean_absolute_difference_in_changes_between_members_as_percent_of_their_mean_size": 175.0}}}, {"quantity": "the desorption energy of the lowest adsorbed product found, in eV", "methods_and_checks": ["Plane-wave PAW DFT on slabs in the DFT code, with no zero-point terms. A learned potential proposed the structures, r²SCAN+rVV10 converged them, and any other method is a single point on those. This sort of step hasn't been checked against measurements. In a related check of 14 measured bonds of H, O, Cl and I atoms to metals, r²SCAN+rVV10 overbound by a mean 12% (28% in the four with a halogen), where RPBE erred by 5%. RPBE has no dispersion term, so can put a state that dispersion binds, as it does a large adsorbed molecule, far too high. The methods' agreement is therefore also counted without it."], "members": [{"member": "Mo on Mo(110)", "note": "Its own record lists a doubt. One of its adsorbed product's ligands still sits in a hollow of the terrace. r²SCAN+rVV10 chose that product, and in RPBE the path's end is lower.", "r²SCAN+rVV10": 5.08, "rev-vdW-DF2": 4.45, "RPBE": 2.15}, {"member": "Ru on Ru(0001)", "r²SCAN+rVV10": 4.83, "rev-vdW-DF2": 4.33, "RPBE": 2.3}, {"member": "Ru on Ru(10-10)", "note": "Its own record lists a doubt.", "r²SCAN+rVV10": 6.1, "rev-vdW-DF2": 5.45, "RPBE": 2.66}, {"member": "W on W(110)", "r²SCAN+rVV10": 4.73, "rev-vdW-DF2": 4.24, "RPBE": 2.37}], "agreement": {"margin": 0.03, "all methods but RPBE": {"on_each_member's_sign": {"agree": 4, "disagree": 0}, "on_each_pair's_order": {"agree": 6, "disagree": 0}}, "all methods": {"on_each_member's_sign": {"agree": 4, "disagree": 0}, "on_each_pair's_order": {"agree": 3, "disagree": 3}}, "rev-vdW-DF2 against r²SCAN+rVV10": {"on_each_member's_sign": {"agree": 4, "disagree": 0}, "on_each_pair's_order": {"agree": 6, "disagree": 0}, "mean_difference": -0.567, "mean_absolute_difference_as_percent_of_the_mean_size": 10.9, "mean_absolute_difference_in_changes_between_members_as_percent_of_their_mean_size": 14.0}, "RPBE against r²SCAN+rVV10": {"on_each_member's_sign": {"agree": 4, "disagree": 0}, "on_each_pair's_order": {"agree": 3, "disagree": 3}, "mean_difference": -2.81, "mean_absolute_difference_as_percent_of_the_mean_size": 54.3, "mean_absolute_difference_in_changes_between_members_as_percent_of_their_mean_size": 83.5}}}, {"quantity": "the reaction energy, to the product in the gas, in eV", "methods_and_checks": ["Plane-wave PAW DFT on slabs in the DFT code, with no zero-point terms. A learned potential proposed the structures, r²SCAN+rVV10 converged them, and any other method is a single point on those. This sort of step hasn't been checked against measurements. In a related check of 14 measured bonds of H, O, Cl and I atoms to metals, r²SCAN+rVV10 overbound by a mean 12% (28% in the four with a halogen), where RPBE erred by 5%. RPBE has no dispersion term, so can put a state that dispersion binds, as it does a large adsorbed molecule, far too high. The methods' agreement is therefore also counted without it."], "members": [{"member": "Mo on Mo(110)", "note": "Its own record lists a doubt. It counts from a form of the surface 0.17 eV below the prepared one. One of its adsorbed product's ligands still sits in a hollow of the terrace.", "r²SCAN+rVV10": 4.96, "rev-vdW-DF2": 4.33, "RPBE": 2.19}, {"member": "Ru on Ru(0001)", "r²SCAN+rVV10": 4.73, "rev-vdW-DF2": 4.21, "RPBE": 2.24}, {"member": "Ru on Ru(10-10)", "note": "Its own record lists a doubt.", "r²SCAN+rVV10": 6.17, "rev-vdW-DF2": 5.51, "RPBE": 2.95}, {"member": "W on W(110)", "note": "It counts from a form of the surface 0.11 eV below the prepared one.", "r²SCAN+rVV10": 4.66, "rev-vdW-DF2": 4.13, "RPBE": 2.21}], "agreement": {"margin": 0.03, "all methods but RPBE": {"on_each_member's_sign": {"agree": 4, "disagree": 0}, "on_each_pair's_order": {"agree": 6, "disagree": 0}}, "all methods": {"on_each_member's_sign": {"agree": 4, "disagree": 0}, "on_each_pair's_order": {"agree": 3, "disagree": 1, "too_close_to_tell": 2}}, "rev-vdW-DF2 against r²SCAN+rVV10": {"on_each_member's_sign": {"agree": 4, "disagree": 0}, "on_each_pair's_order": {"agree": 6, "disagree": 0}, "mean_difference": -0.585, "mean_absolute_difference_as_percent_of_the_mean_size": 11.4, "mean_absolute_difference_in_changes_between_members_as_percent_of_their_mean_size": 10.9}, "RPBE against r²SCAN+rVV10": {"on_each_member's_sign": {"agree": 4, "disagree": 0}, "on_each_pair's_order": {"agree": 3, "disagree": 1, "too_close_to_tell": 2}, "mean_difference": -2.73, "mean_absolute_difference_as_percent_of_the_mean_size": 53.3, "mean_absolute_difference_in_changes_between_members_as_percent_of_their_mean_size": 54.4}}}]}